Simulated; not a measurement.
{"formula": "V6BP2", "space_group": "P-62m", "property": "Bader charges", "method": {"name": "r²SCAN, with Bader's analysis of the density", "program": "our DFT code", "known_error": "In our tests on over 100 crystals, our DFT code's and VASP's mean charges of an element differed by 0.01 e in the median, and by about 0.3 e at most, in perchlorates, where our DFT code's match a calculation with all the electrons."}, "notes": ["Sites are numbered by element in the order of the structure's list, and are given only where an element's atoms differ by 0.05 e or more.", "A Bader charge is not an oxidation state: in a salt it's usually smaller, and in an alloy it also counts how the atoms share the space.", "Our own script averages the atoms' charges, and gives any maximum of the density on a bond between two like atoms of a non-metal or metalloid to those atoms.", "Electrons between the atoms, as in an electride, count as an atom's unless the density has a maximum there."], "structure": {"cell": {"a": 6.262, "c": 3.137}, "sites": [["V", "3f", 0.3832, 0, 0], ["V", "3g", 0.7566, 0, 0.5], ["B", "1a", 0, 0, 0], ["P", "2d", "1/3", "2/3", 0.5]], "relaxed_in": "r²SCAN", "starting_structure": "a calculated one from the Open Quantum Materials Database"}, "values": {"mean_charges_e": {"V": 0.84, "B": -1.72, "P": -1.67}, "charges_of_unlike_sites_e": {"V1": 0.89, "V2": 0.8}, "mean_basin_volumes_Å3": {"V": 10.1, "B": 11.2, "P": 17.3}}, "ground_state": {"method": "r²SCAN", "program": "our DFT code", "energy_above_hull_meV_per_atom": 104, "magnetic_order": "none"}, "run_times": {"this_property": ["Our DFT code, r²SCAN single point with Bader charges (9 atoms, 1,024 k-points): 39 s on 4 vCPUs (AMD EPYC)."]}}